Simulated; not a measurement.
{"formula": "Rb3Tm2Cu4Br13", "space_group": "Pn-3", "property": "electric field gradients and quadrupole couplings", "method": {"name": "r²SCAN+rVV10", "program": "our DFT code", "known_error": "In our tests on 74 crystals, 83 quadrupole couplings of various elements lay typically 10% from the measured ones, and within 25% four times in five, though small ones can be far off."}, "notes": ["The gradients are for atoms at rest. Vzz is the tensor's principal value of largest size. A coupling is the size of eQVzz/h, for the isotope's tabulated quadrupole moment Q (Stone, IAEA, INDC(NDS)-0833, 2021). A site's number counts its element's sites in the structure's order.", "Any hyperfine field from the 4f moments of Tm is left out.", "The remaining notes are on the crystal's structure and ground state.", "Tm is calculated as trivalent, with its 4f electrons held in the core, so their moment and levels are left out. Its PAW file is pslibrary's, regenerated with an added f projector that was set by agreement with VASP.", "r²SCAN+rVV10 puts Cu's and Ag's filled d levels too high, so such a compound's gap is typically 1 to 2 eV too narrow, and can close."], "structure": {"origin_choice": 2, "cell": {"a": 10.889}, "sites": [["Rb", "6d", 0.25, 0.75, 0.75], ["Tm", "4b", 0, 0, 0], ["Cu", "8e", 0.3781, 0.3781, 0.3781], ["Br", "2a", 0.25, 0.25, 0.25], ["Br", "24h", 0.0146, 0.2503, 0.9733]], "relaxed_in": "r²SCAN+rVV10", "starting_structure": "a measured one from the Crystallography Open Database"}, "values": {"sites": {"Rb": {"Vzz_1e21_V_per_m2": 2.03, "asymmetry": 0.78, "isotope": "87Rb", "quadrupole_coupling_size_MHz": 6.56, "highest_NQR_line_MHz": 3.6}, "Tm": {"Vzz_1e21_V_per_m2": null}, "Cu": {"Vzz_1e21_V_per_m2": 0.067, "asymmetry": 0.0, "Vzz_axis": "along ⟨111⟩ (towards a neighbouring Br)", "isotope": "63Cu", "quadrupole_coupling_size_MHz": 0.356, "highest_NQR_line_MHz": 0.178}, "Br1": {"Vzz_1e21_V_per_m2": 0.0}, "Br2": {"Vzz_1e21_V_per_m2": 13.6, "asymmetry": 0.4, "isotope": "79Br", "quadrupole_coupling_size_MHz": 101, "highest_NQR_line_MHz": 52.0}}}, "ground_state": {"method": "r²SCAN+rVV10", "program": "our DFT code", "energy_above_hull_meV_per_atom": 10, "magnetic_order_without_4f_moments": "none"}, "notes_on_the_results": {"notes": ["In 10²¹ V/m², Vzz comes out as +2.04 (asymmetry 0.00) at Tm. That isn't given as a value, since the 4f electrons are frozen as a round shell, which leaves out their own gradient.", "Among the atoms of Cu, Vzz lies along 4 different directions.", "By Löwdin's projections, Cu's d orbitals hold 9.91 electrons, and dxy + dx²−y² − (dxz + dyz)/2 − dz² is 0.00, with z along the axis of Vzz. These counts move charge from anions to cations, so they compare only between sites with like neighbours, and to about 0.03 electron. A positive imbalance makes Vzz more positive, but uneven p orbitals, which aren't counted, often outweigh it.", "The remaining notes are on the crystal's structure and ground state.", "r²SCAN binds monovalent Cu in halides too weakly against divalent Cu and the metal, by 0.3 to 0.5 eV for each Cu atom in our tests against measurement. So it makes the real CuCl, CuBr and CuI unstable, and halides with less Cu too stable. Tm's empty 4f level may really lie below the conduction band, and narrow the gap."]}, "run_times": {"this_property": ["Our DFT code, r²SCAN+rVV10 single point with electric field gradients (44 atoms, 32 k-points): 27 s on 16 vCPUs (AMD EPYC).", "Our DFT code, r²SCAN+rVV10 single point (44 atoms, 32 k-points): 39 s on 16 vCPUs (AMD EPYC).", "Together these used 18 vCPU-minutes."]}}